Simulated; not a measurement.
{"formula": "HoIrSn", "space_group": "P-62m", "property": "phonon-limited electrical resistivity", "method": {"name": "Harmonic phonons and their coupling to the electrons by linear response in r²SCAN, without spin–orbit coupling, and then the Boltzmann equation, whose result our own script scales to the converged plasma energy", "program": "our DFT code", "known_error": "In our tests it gave 0.35 to 1.6 times the measured resistivities of 37 compounds, and typically 0.85 times, but no crystal in those tests has 4f moments."}, "notes": ["The mesh of phonons stands for a supercell 12 Å wide. The electrons' smearing of 0.4 eV, with which the phonons were calculated, can hide a weak charge-density wave. For the sums over the Fermi surface, the phonons and their coupling were interpolated onto a much denser mesh.", "The resistivity that is given without an axis is the inverse of the conductivity's mean over directions, the mean free path is a mean too, and the plasma energy a root mean square.", "In our tests on 20 superconductors, λ in r²SCAN was typically 1.5 times the value inferred from experiment.", "The remaining notes are on the crystal's structure and ground state.", "Ho is calculated as trivalent, with its 4f electrons held in the core, so their moment and levels are left out. Its PAW file is pslibrary's, regenerated with an added f projector that was set by agreement with VASP.", "The ground state's values with spin–orbit coupling are our DFT code's without it, plus the changes that VASP finds in r²SCAN, since our DFT code can't add it with our PAW files that hold 4f electrons in the core."], "caution": "Some of these results are doubtful; see the notes after them.", "values": {"resistivity_300K_microohm_cm": 55, "resistivity_by_axis_300K_microohm_cm": {"a": 80, "c": 34}, "resistivity_rise_300K_percent_per_K": 0.34, "resistivity_77K_microohm_cm": 12, "resistivity_of_8nm_wire_along_best_of_three_axes_300K_microohm_cm": 44, "current_weighted_mean_free_path_300K_nm": 4.6, "drude_lifetime_300K_fs": 7.2, "electronic_thermal_conductivity_by_wiedemann_franz_300K_W_per_m_K": 13, "plasma_energy_eV": 3.5, "plasma_energy_by_axis_eV": {"a": 2.9, "c": 4.5}, "root_mean_square_fermi_speed_1e6_m_per_s": 0.37, "states_of_both_spins_at_fermi_level_per_eV_per_atom": 0.73, "electron_phonon_coupling_lambda": 0.72, "transport_electron_phonon_coupling": 0.78, "phonon_energy_below_which_half_of_the_transport_coupling_lies_meV": 10, "phonon_energy_below_which_half_of_the_resistivity_at_77K_lies_meV": 9.5}, "structure": {"cell": {"a": 7.46, "c": 3.874}, "sites": [["Ho", "3f", 0.4052, 0, 0], ["Ir", "1a", 0, 0, 0], ["Ir", "2d", "1/3", "2/3", 0.5], ["Sn", "3g", 0.7388, 0, 0.5]], "relaxed_in": "r²SCAN", "starting_structure": "a calculated one from the Materials Project"}, "ground_state": {"method": "r²SCAN", "program": "our DFT code", "energy_above_hull_meV_per_atom": 0, "magnetic_order_without_4f_moments": "none"}, "notes_on_the_results": {"notes": ["The density of states is averaged over much less than 0.1 eV, and a mean over that range differs from it.", "In μΩ cm, the resistivity is 1207 times the transport coupling, λ_tr, over the square of the plasma energy in eV, times 0.98 for how fully 300 K excites the phonons, and times 0.74 for the rest: the current favours the states that scatter least, and the bands change within kT of the Fermi level. The rise with temperature and the value at 77 K are by Ziman's formula, which at 77 K lay 10 to 80% above the full Boltzmann equation in our tests.", "The wire is a square one along c, the best of three directions at right angles, whose walls scatter every electron diffusely. Wires in other directions may differ: in our two tests on cubic metals, they gave up to 7% more in NiAl, and about twice as much in ReO₃.", "The mean free path isn't scaled to the converged plasma energy, and its convergence with the mesh for the Fermi surface wasn't checked. With an eighth of the points on the mesh for the Fermi surface, the resistivity comes out 1% lower, and changes by up to 3% along single directions, and the wire's differs by 3%. The full mesh's density of states is within 3% of the converged one. The phonons' own mesh wasn't refined. At q = (0, 0, 0.5) and q = (0.5, 0, 0.5) in the reciprocal axes of the cell that is given, where a distortion would double the primitive cell, the phonons are merely interpolated, so an instability there could be missed.", "The Fermi level lies on a narrow peak, where the density of states is 26% above its mean over about 0.2 eV either way. The smeared phonons don't feel that peak, and scattering would wash it out, so λ may be too high. The 4f moments of Ho, which would scatter the carriers too, are left out. Spin–orbit coupling is left out, which may matter with Ir.", "The remaining notes are on the crystal's structure and ground state.", "Learned potentials relaxed some other structures of this formula and put them higher, and DFT didn't calculate them, so one may still be lower."]}, "run_times": {"this_property": ["Our DFT code, r²SCAN single point, 2 runs (9 atoms): 7 s (54 k-points) and 22 s (637 k-points) on 4 vCPUs (AMD EPYC).", "Our DFT code, r²SCAN relaxation (9 atoms, 250 k-points, 5 steps): 16 s on 4 vCPUs (AMD EPYC).", "Our DFT code, r²SCAN relaxation (9 atoms, 637 k-points, 5 steps): 18 s on 16 vCPUs (AMD EPYC).", "Our DFT code, r²SCAN DFPT electron–phonon coupling with its ground state, Boltzmann resistivity and Eliashberg equations (9 atoms, 324 k-points, 12-point q-mesh, 6,144-point fine k- and q-mesh): 29 min on 60 vCPUs (Intel Xeon).", "Together these used 29 vCPU-hours."]}}